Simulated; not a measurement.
{"formula": "Cs2GeCl6", "space_group": "Fm-3m", "property": "point defect", "of": {"defect": "O on Cl's site"}, "method": {"name": "r²SCAN+rVV10 supercell at one k-point, searched from several starting structures in PBEsol, corrected for its size, and set against HSE06's band edges", "program": "VASP 6.6.1, with our DFT code for the band edges and the permittivity, and pydefect 0.10.1 for the correction", "known_error": "Twenty-four acceptors' levels were 0.26 eV from measured ones on average, and mostly too deep; formation energies were 0.5 eV off for Schottky and Frenkel pairs, nearly all in halides, and a like calculation of neutral oxygen vacancies was 0.8 eV off."}, "notes": ["Charges from +1 to −1 were calculated, in a supercell of 54 atoms whose images lie 12.4 Å apart. There, at one mean-value k-point, away from Γ, VASP relaxed twelve defect structures with PBEsol, and then, with r²SCAN+rVV10, the best at each charge that the defect held. A relaxation stops, often at its first step in the second functional, once it is predicted to gain under 4 meV more in the first or 8 meV in the second, and that gain is counted. One that runs out of steps may have up to 50 meV left. The size correction (after Kumagai and Oba) uses a static permittivity of 5.0.", "Cl₂ and O₂ are taken as no richer than at 1000 K and 1 bar, and all else is at 0 K.", "The remaining notes are on the crystal's structure and ground state.", "The gap of a halide in r²SCAN+rVV10 is typically 25 to 35% too narrow, by our tests."], "values": {"host_band_gap_eV": 3.46, "stable_charges": [1, 0, -1], "transition_levels": [{"charges": "+1/0", "above_valence_band_eV": 1.59, "below_conduction_band_eV": 1.87}, {"charges": "0/-1", "above_valence_band_eV": 2.4, "below_conduction_band_eV": 1.07}], "formation_energy_with_fermi_level_at_valence_band_top_eV": {"+1": 0.85, "0": 2.45, "-1": 4.84}, "formation_energy_with_fermi_level_in_mid_gap_eV": 2.45, "growth_for_these_energies": {"favours_the_defect": "most", "chemical_potentials_from_elements_at_0_K_eV": {"O": -2.09, "Cl": -1.2}, "in_equilibrium_with": ["Cl₂ gas at 1000 K and 1 bar", "solid CsCl from the Materials Project", "solid GeO₂ from the Materials Project"]}, "unpaired_electrons": {"+1": 0, "0": 1, "-1": 0}, "capture_of_a_carrier": {"charge_before": -1, "captures": "hole", "zero_phonon_line_eV": 2.4, "relaxation_energy_eV": 1.0, "mean_phonon_energy_meV": 35, "huang_rhys_factor": 28.1, "classical_barrier_to_nonradiative_capture_eV": 0.49, "emission_peak_if_radiative_eV": 1.4, "emission_width_at_300_K_eV": 0.57}}, "structure": {"cell": {"a": 10.147}, "sites": [["Cs", "8c", 0.25, 0.25, 0.25], ["Ge", "4a", 0, 0, 0], ["Cl", "24e", 0.2281, 0, 0]], "relaxed_in": "r²SCAN+rVV10", "starting_structure": "a measured one from the Crystallography Open Database"}, "ground_state": {"method": "r²SCAN+rVV10", "program": "our DFT code", "energy_above_hull_meV_per_atom": 0, "magnetic_order": "none"}, "notes_on_the_results": {"notes": ["Aligned by the mean electrostatic potential, HSE06's valence-band top lies 0.61 eV below r²SCAN+rVV10's, and its conduction-band bottom 0.34 eV above r²SCAN+rVV10's, whose gap is 2.52 eV with the supercell's settings. Unless it is said below, a deep level stays put while those edges move, so its depth changes by that edge's shift.", "At a charge of −1, it has 1 Ge at 1.73 Å, where Cl had 1 Ge at 2.32 Å, and lies 0.5 Å off the site. At a charge of 0, with one unpaired electron and 82% of the atoms' spin on one O, it has 1 Ge at 1.86 Å, where Cl had 1 Ge at 2.32 Å, and lies 0.6 Å off the site. At a charge of +1, it has 1 Cl at 1.70 Å and 1 Ge at 1.89 Å, where Cl had 1 Ge at 2.32 Å, and lies 2.0 Å off the site.", "At a charge of −1 the defect can capture a hole from the valence-band top, which frees 2.40 eV. The atoms then move, by 6.5 amu^½ Å in mass-weighted distance, and give 1.00 eV to phonons, so the emission peaks at 1.40 eV. Of that relaxation, 0.25 eV is the correction for the cell's size, mostly for the ions' polarisation beyond it. The motion and its forces are only those within the cell. By the forces that set off that motion, the phonons' mean energy is 35 meV, and so the Huang–Rhys factor is 28. That makes the band 0.44 eV wide at half its height in the cold, and 0.57 eV at 300 K. The two states' parabolas cross 0.49 eV up, which is the classical barrier to capture without light. Any error in HSE06's gap passes into these energies. Stiff modes rule the phonons' mean energy, so the Huang–Rhys factor is a lower bound. The hole is taken from its band's edge, though by this method it first traps itself in this crystal, by 0.66 eV, which would lower the zero-phonon line by as much. In our tests in GaN, this method's emission peaks were 0.15 to 0.9 eV too low.", "At a charge of +1 it has moved so far that it is really an interstitial beside a vacancy. Only the nearest neighbours are listed, so longer bonds may be left out. HSE06 often makes so wide a gap too narrow, by a few tenths of an eV or, in the widest, by over 2 eV, so levels may lie further from one edge or both than is given, and one just inside the true gap may be missed. The edges' error also passes into the formation energies of charged states, and of those with a shallow or localised carrier."]}, "run_times": {"this_property": ["Our DFT code, r²SCAN single point, 2 runs (9 atoms): 6 s (4×4×4 k-mesh) and 7 s (6×6×6 k-mesh) on 4 vCPUs (AMD EPYC).", "Our DFT code, r²SCAN single point with band energies, 2 runs (9 atoms, 4×4×4 k-mesh): 6 s (bands at 20 k-points) and 6 s (bands at 2 k-points) on 4 vCPUs (AMD EPYC).", "Our DFT code, HSE06 single point (9 atoms, 4×4×4 k-mesh): 11 s on 16 vCPUs (AMD EPYC).", "Our DFT code, r²SCAN single point with band energies (9 atoms, 4×4×4 k-mesh, bands at 4 k-points): 7 s on 4 vCPUs (Intel Xeon).", "Our DFT code, r²SCAN DFPT Γ-point phonons, permittivity and Born charges with their ground state (9 atoms, 4×4×4 k-mesh, further k-points of its own for the field's response): 11 s on 16 vCPUs (AMD EPYC).", "pydefect, finite-size charge corrections, 12 runs: 1 to 3 s each on 4 vCPUs (AMD EPYC), summing to 26 s.", "Its runs, timed or not, include those on the perfect crystal, and any on an element, but not those behind its hull of competing phases."]}}